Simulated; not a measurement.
{"formula": "Y3Co3Si7", "space_group": "Amm2", "property": "relaxed structure and formation energy", "method": {"name": "r²SCAN", "program": "dft", "known_error": "On alloys and other crystals with few anions or none in our tests, it missed measured formation enthalpies by 0.05 eV per atom and volumes by 1.5% on average. Its competing phases and elements may have used any of our builds. Put on one zero, their energies agreed within 0.13 meV per atom in nine of ten, but about one magnetic run in fifty ended in another state."}, "notes": ["A learned potential took the relaxation's first steps, and DFT finished it. No distortion of lower symmetry was looked for, except any that an order of spins or orbitals brings, so the crystal may be unstable against one.", "The hull is built from a list of measured and predicted phases of these elements, in the same method. Most of those were relaxed by a learned potential and then loosely by DFT, which in a few left the potential's cell as it was.", "In our tests the cohesive energies of 22 transition metals missed by 0.4 eV per atom on average, and a compound carries its elements' errors in proportion.", "The states at the Fermi level are averaged over about 0.1 eV.", "A label such as Y1 counts that element's sites, in the structure's order.", "The formation energy is relative to hcp Y (ferromagnetic in r²SCAN, unlike the real metal; the moments lower that metal by about 40 meV per Y atom), ferromagnetic fcc Co (lower in r²SCAN than its usual form) and diamond Si.", "Our list of phases has no other structure of this formula, so none was compared.", "r²SCAN puts the magnetic metals Cr, Fe and Co too low in energy beside many of their compounds, so one that has been made can seem unstable, most of all where that element is among its competing phases. In our tests, the formation energies of CoSb, Co₂P, Zr₂Co, HfCo₂, FeGe, FeSi and Cr₃Si lay about 0.1 to 0.2 eV per atom above measured ones, but those of Pt's alloys with Cr or Fe (CrPt₃, FePt, FePt₃ and Fe₃Pt) lay about as far below."], "structure": {"cell": {"a": 4.023, "b": 3.981, "c": 25.696}, "sites": [["Y", "2a", 0, 0, 0], ["Y", "2a", 0, 0, 0.3686], ["Y", "2b", 0.5, 0, 0.6833], ["Co", "2a", 0, 0, 0.1323], ["Co", "2b", 0.5, 0, 0.5453], ["Co", "2b", 0.5, 0, 0.8165], ["Si", "2a", 0, 0, 0.2156], ["Si", "2a", 0, 0, 0.5895], ["Si", "2a", 0, 0, 0.7774], ["Si", "2b", 0.5, 0, 0.0897], ["Si", "2b", 0.5, 0, 0.2771], ["Si", "2b", 0.5, 0, 0.4594], ["Si", "2b", 0.5, 0, 0.9046]], "relaxed_in": "r²SCAN", "before_relaxation": {"source": "a calculated one, made by putting other elements into a structure from the Materials Project or the Crystallography Open Database and relaxing it with the learned potential PET-OMat", "space_group": "Amm2", "cell": {"a": 4.049, "b": 4.003, "c": 25.737}, "sites": [["Y", "2a", 0, 0, 0], ["Y", "2a", 0, 0, 0.3704], ["Y", "2b", 0.5, 0, 0.6852], ["Co", "2a", 0, 0, 0.133], ["Co", "2b", 0.5, 0, 0.5464], ["Co", "2b", 0.5, 0, 0.8172], ["Si", "2a", 0, 0, 0.2171], ["Si", "2a", 0, 0, 0.59], ["Si", "2a", 0, 0, 0.779], ["Si", "2b", 0.5, 0, 0.0903], ["Si", "2b", 0.5, 0, 0.2787], ["Si", "2b", 0.5, 0, 0.4601], ["Si", "2b", 0.5, 0, 0.9057]]}}, "values": {"formation_energy_eV_per_atom": -0.693, "energy_above_hull_meV_per_atom": 10, "cohesive_energy_eV_per_atom": 5.25, "band_gap_eV": 0.0, "states_at_fermi_level_per_eV_per_atom": 0.43, "unenhanced_sommerfeld_coefficient_mJ_per_K2_per_mol_of_atoms": 1.02, "density_g_per_cm3": 5.16, "volume_Å3_per_atom": 15.83, "magnetic_order": "none", "dimensions_of_bonding": 3, "is_polar": true, "nearest_neighbours_Å": {"Co–Si": 2.14, "Y–Si": 2.95}, "neighbours": {"Y1 and Y2": "10 Si at 2.98 to 3.17 Å and 4 Co at 3.06 to 3.13 Å", "Y3": "12 Si at 2.95 to 3.15 Å and 4 Co at 3.12 Å", "Co1 and Co3": "5 Si at 2.14 to 2.29 Å and 4 Y at 3.12 to 3.13 Å", "Co2": "5 Si (1 at 2.21, 2 at 2.29 and 2 at 2.31 Å) and 4 Y at 3.06 Å", "Si1": "1 Co at 2.14 Å, 4 Si (2 at 2.55 and 2 at 2.56 Å) and 4 Y at 2.95 Å", "Si2 and Si4": "4 Co at 2.27 to 2.31 Å, 4 Si at 2.83 Å and 4 Y at 3.04 to 3.14 Å", "Si3 and Si5": "2 Co at 2.23 to 2.25 Å (126 to 127° apart), 6 Si at 2.55 to 2.83 Å and 4 Y at 3.08 to 3.15 Å [distorted cuboctahedron]", "Si6 and Si7": "1 Co at 2.21 to 2.26 Å, 2 Si at 2.44 Å and 6 Y at 2.98 to 3.17 Å"}, "shortest_distances_of_other_pairs_Å": {"Co–Co": 3.61, "Y–Y": 3.92}, "lowest_mixture_of_other_formulas": [{"formula": "YCoSi2", "space_group": "P2_1/m", "share_of_atoms": 0.646, "formation_energy_eV_per_atom": -0.752, "structure_is_by_analogy": true}, {"formula": "YCo3Si6", "space_group": "P-3m1", "share_of_atoms": 0.231, "formation_energy_eV_per_atom": -0.557, "structure_is_from": "our own calculations"}, {"formula": "Y3Si5", "space_group": "P-62c", "share_of_atoms": 0.123, "formation_energy_eV_per_atom": -0.725, "structure_is_from": "our own calculations"}], "energy_above_that_mixture_meV_per_atom": 10}, "notes_on_the_results": {"notes": ["No lower state came from starting with parallel or opposed spins."]}, "run_times": {"relaxation_and_ground_state": ["r²SCAN single point, 6 runs (13 atoms): from 14 s (243 k-points, light settings) to 26 s (60 k-points, spin-polarised) on 4 vCPUs (AMD EPYC), summing to 2.0 min.", "r²SCAN single point, 14 runs: from 12 s (13 atoms, 243 k-points, spin-polarised, light settings) to 60 s (26 atoms, 120 k-points, spin-polarised, light settings) on 16 vCPUs, summing to 6.2 min.", "r²SCAN relaxation (13 atoms, 200 k-points, 5 steps): 17 s on 16 vCPUs (AMD EPYC).", "r²SCAN single point with band energies (13 atoms, 200 k-points, bands at 204 k-points): 19 s on 16 vCPUs (AMD EPYC).", "Together these used 1.9 vCPU-hours."]}}